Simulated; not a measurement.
{"material": "amorphous SiO₂/largely crystalline HfO₂ with an oxide layer of 75% Li and 25% Na", "family": "dipole layers between amorphous silica and largely crystalline hafnia", "design": {"dopant": "Li", "codopant": "Na", "share": 25}, "added_cations_1e14_per_cm2": {"Li": 5.44, "Na": 1.81}, "method": "Learned potentials made this structure. NEP89 quenched the two films, and PET-MAD relaxed them, and then, with every mass set to 25 u, melted the middle of the stack at 5000 K, held it at 3200 K for 4.5 ps, cooled it to 1400 K in 9 ps and then to 100 K, and relaxed it. r²SCAN at 500 eV (PAW, Γ point, dipole correction) then relaxed it for up to 12 steps, towards 0.12 eV/Å. Atoms tagged 0 stayed where the potentials put them, and those tagged 2 moved as one body. The undoped stacks' and crystalline oxides' values were calculated beforehand in the DFT code, with the same PAW files. A threshold shift is the vacuum step of a blank, which is the same stack with a layer of HfO₂, less this stack's.", "check_against_measurements": "This method missed its check: for six elements, differences between mean shifts were 0.32 V off, where 0.25 was allowed and predicting no change gives 0.44. That supports a large change's direction, and not its size. The other quantities are unchecked. No measured shift was compared for Li. No measured shift was compared for Na.", "limits": "There is no silicon channel, gate metal or fixed charge, and the layer was put at the interface by hand. The potentials have no explicit long-range electrostatics. PET-MAD's energies favour large dipoles more than r²SCAN's do, so it probably exaggerates differences between layers. The slab's free faces can set its gap. The melt's height is fixed by an assumed volume for each oxide, which the added thickness mostly repeats.", "note": "This is one small glass. Its step scatters from glass to glass by 0.6 to 1.2 V, depending on the layer, so only the mean of many is a prediction. A state's shares are as the DFT code divides it among the atoms, and another division would give other shares.", "zero_of_the_shifts": "The blank only adds HfO₂ to HfO₂, which should shift nothing, yet its vacuum step lies 0.26 ± 0.05 V from that of the stack with no layer, for an unknown cause. So the zero of these shifts is unsure by about that much, and those from the blank were mostly more negative than the measured ones.", "threshold_shift_of_all_cells_V": {"mean": -1.028, "standard_error": 0.078, "cells": 127, "mean_from_the_stack_with_no_layer": -0.762}, "r2SCAN": {"vacuum_step_hafnia_less_silica_eV": -1.617, "slab_gap_eV": 3.572, "highest_filled_state_shares": {"O": 0.94, "Si": 0.04, "Hf": 0.0, "Li": 0.03, "Na": 0.0}, "lowest_empty_state_shares": {"O": 0.38, "Si": 0.0, "Hf": 0.62, "Li": 0.0, "Na": 0.0}, "threshold_shift_V": -0.386, "largest_force_left_eV_per_angstrom": 0.041, "dopants": {"Li": {"effective_coordination_number": 2.7, "oxygen_bond_angstrom": 1.917, "share_of_its_oxygens_on_Si": 0.69, "share_of_its_oxygens_on_Hf": 0.5}, "Na": {"effective_coordination_number": 3.87, "oxygen_bond_angstrom": 2.317, "share_of_its_oxygens_on_Si": 0.88, "share_of_its_oxygens_on_Hf": 0.38}}, "Si_O_Si_bridges": 40, "oxygens_on_one_Si": 16, "O_O_bonds": 0}, "structure_from_the_learned_potentials": {"cell_angstrom": [10.5, 10.5, 28.0], "elements": "O O Si O Si Si Si O O O O Si O O O O O O O Si O Si O Si O Si Si O O Si O Si O O O O O Si O O Si O Si Si O O Si O O O O Si Si O O O Si O Si O O O O O O O O Si O Si Si O Hf O O Hf O Hf O O Hf O Hf O O O O O Hf Hf O O Hf O O O O Hf O O Hf O O O O O O O Hf Hf O O O O Hf O Hf O Hf Hf O O Hf Hf Hf O O Hf O O Hf O Hf O O O O Hf O Hf O O O O Li Li O Li O Li Li Li Na O Na O", "tags": "011100011011011010010101011011011011110001000101111110110001100010011101221111111222212112211211212112111122122121222221122211212222211122112121111111111111", "positions_angstrom": [[1.367, 3.552, 9.068], [1.91, 2.482, 11.466], [6.738, 5.15, 9.633], [5.107, 7.426, 15.23], [2.68, 0.043, 7.273], [1.785, 3.06, 7.572], [7.221, 2.867, 5.956], [1.414, 8.148, 15.252], [9.409, 10.27, 11.278], [1.906, 1.447, 7.505], [6.985, 8.259, 13.743], [2.343, 8.893, 11.815], [5.672, 4.278, 8.66], [1.16, 7.769, 11.932], [3.82, 3.863, 12.33], [3.459, 10.0, 8.619], [3.655, 6.066, 13.566], [0.466, 3.497, 6.646], [2.461, 7.602, 8.598], [0.805, 2.724, 10.341], [6.526, 1.433, 5.555], [10.404, 7.481, 15.257], [8.234, 2.994, 7.309], [6.337, 8.536, 15.157], [9.153, 5.465, 6.579], [2.756, 4.749, 13.203], [7.452, 4.519, 14.175], [6.089, 9.77, 6.789], [8.085, 5.214, 15.468], [1.935, 9.583, 14.667], [8.081, 5.749, 8.897], [0.263, 10.377, 10.503], [0.279, 1.322, 9.748], [5.876, 3.805, 6.169], [5.728, 10.087, 15.216], [9.631, 6.007, 11.458], [5.954, 6.105, 10.625], [3.426, 2.242, 12.037], [10.291, 7.312, 7.892], [7.688, 7.738, 7.367], [4.943, 3.433, 7.48], [6.263, 5.514, 13.506], [8.811, 6.591, 7.7], [9.366, 3.856, 6.426], [3.839, 0.305, 6.125], [3.571, 8.498, 10.8], [5.399, 0.698, 6.522], [4.459, 1.541, 11.1], [1.502, 5.235, 12.308], [4.922, 4.807, 15.538], [10.029, 6.841, 16.685], [0.41, 6.415, 12.392], [8.94, 4.494, 11.5], [5.242, 8.067, 8.579], [7.549, 4.154, 10.724], [10.047, 3.463, 11.01], [3.756, 8.474, 9.15], [8.5, 3.417, 5.037], [6.584, 8.789, 7.957], [3.314, 1.643, 13.549], [10.383, 6.518, 13.944], [1.533, 9.385, 6.976], [3.312, 3.668, 7.27], [7.314, 9.8, 9.006], [6.918, 3.017, 14.397], [0.505, 9.265, 9.369], [5.182, 1.82, 7.712], [9.798, 10.171, 15.613], [8.658, 4.309, 13.091], [4.982, 5.999, 14.498], [1.046, 8.33, 8.155], [1.631, 10.263, 11.396], [8.483, 9.541, 21.429], [4.985, 0.477, 22.956], [6.781, 8.565, 16.782], [2.945, 2.34, 15.492], [1.397, 9.342, 19.311], [5.069, 4.771, 17.521], [8.456, 9.213, 19.28], [5.145, 9.015, 19.065], [1.763, 0.131, 17.683], [10.23, 5.409, 21.147], [1.478, 4.29, 21.433], [3.233, 0.153, 21.144], [3.231, 5.4, 21.138], [10.418, 9.767, 17.106], [10.233, 0.158, 21.136], [6.968, 3.355, 17.179], [8.528, 5.277, 17.462], [6.733, 6.876, 22.529], [1.481, 0.475, 22.957], [9.341, 8.706, 15.021], [4.84, 10.166, 17.192], [1.478, 2.917, 22.907], [3.94, 6.165, 18.267], [10.153, 4.094, 17.281], [4.978, 2.919, 22.911], [10.288, 2.818, 18.823], [3.23, 2.875, 20.951], [3.13, 8.977, 17.42], [7.094, 2.355, 18.952], [8.48, 5.729, 22.963], [3.63, 0.924, 18.199], [1.503, 4.048, 19.344], [6.594, 6.032, 17.944], [1.335, 1.499, 19.119], [10.231, 8.132, 20.95], [6.732, 8.13, 20.946], [6.952, 7.957, 18.739], [10.232, 6.879, 22.535], [4.982, 5.727, 22.952], [8.74, 6.768, 18.849], [10.233, 2.882, 20.949], [6.401, 0.826, 17.8], [3.233, 6.874, 22.526], [3.232, 8.126, 20.942], [10.233, 1.625, 22.531], [6.734, 0.158, 21.139], [6.733, 1.623, 22.534], [3.025, 2.734, 18.909], [3.258, 3.659, 17.165], [8.483, 0.475, 22.957], [1.482, 9.54, 21.428], [3.232, 1.624, 22.535], [10.202, 8.148, 18.679], [5.015, 3.561, 19.22], [8.481, 8.171, 22.902], [3.008, 7.722, 18.912], [4.981, 8.168, 22.9], [8.484, 2.917, 22.904], [4.981, 4.286, 21.432], [6.733, 5.405, 21.141], [8.482, 4.292, 21.434], [0.551, 10.479, 14.552], [2.858, 9.23, 13.345], [8.453, 4.035, 19.288], [1.484, 8.169, 22.901], [4.983, 9.54, 21.428], [1.333, 1.821, 16.556], [6.787, 1.703, 15.858], [1.484, 5.728, 22.958], [8.823, 1.512, 18.756], [6.727, 2.878, 20.953], [1.251, 6.853, 18.756], [4.345, 0.119, 13.928], [8.256, 0.325, 9.982], [2.894, 10.498, 15.616], [6.486, 7.158, 12.165], [4.813, 1.74, 15.953], [5.044, 0.839, 9.585], [1.318, 5.216, 17.846], [5.419, 4.733, 11.814], [8.652, 9.321, 12.948], [2.177, 3.959, 14.483], [10.401, 3.745, 14.988], [8.612, 0.733, 15.543]]}, "structure_after_r2SCAN": {"cell_angstrom": [10.5, 10.5, 28.0], "elements": "O O Si O Si Si Si O O O O Si O O O O O O O Si O Si O Si O Si Si O O Si O Si O O O O O Si O O Si O Si Si O O Si O O O O Si Si O O O Si O Si O O O O O O O O Si O Si Si O Hf O O Hf O Hf O O Hf O Hf O O O O O Hf Hf O O Hf O O O O Hf O O Hf O O O O O O O Hf Hf O O O O Hf O Hf O Hf Hf O O Hf Hf Hf O O Hf O O Hf O Hf O O O O Hf O Hf O O O O Li Li O Li O Li Li Li Na O Na O", "tags": "011100011011011010010101011011011011110001000101111110110001100010011101221111111222212112211211212112111122122121222221122211212222211122112121111111111111", "positions_angstrom": [[1.367, 3.552, 9.068], [2.186, 2.308, 11.313], [6.819, 5.036, 9.644], [5.319, 7.182, 15.171], [2.68, 0.043, 7.273], [1.785, 3.06, 7.572], [7.221, 2.867, 5.956], [1.61, 7.837, 15.218], [9.438, 10.239, 11.304], [1.906, 1.447, 7.505], [7.29, 7.992, 13.753], [2.414, 8.735, 11.827], [5.672, 4.278, 8.66], [1.304, 7.54, 11.918], [3.998, 3.568, 12.447], [3.459, 10.0, 8.619], [3.813, 5.782, 13.64], [0.466, 3.497, 6.646], [2.461, 7.602, 8.598], [0.973, 2.608, 10.331], [6.526, 1.433, 5.555], [10.612, 7.155, 15.237], [8.234, 2.994, 7.309], [6.608, 8.206, 15.153], [9.153, 5.465, 6.579], [2.917, 4.469, 13.277], [7.628, 4.203, 14.157], [6.089, 9.77, 6.789], [8.355, 4.809, 15.449], [2.089, 9.3, 14.663], [8.081, 5.749, 8.897], [0.312, 10.31, 10.559], [0.412, 1.223, 9.761], [5.876, 3.805, 6.169], [5.988, 9.751, 15.3], [9.83, 5.791, 11.396], [6.092, 5.912, 10.744], [3.595, 1.965, 12.068], [10.291, 7.312, 7.892], [7.688, 7.738, 7.367], [4.943, 3.433, 7.48], [6.434, 5.226, 13.55], [8.811, 6.591, 7.7], [9.366, 3.856, 6.426], [3.839, 0.305, 6.125], [3.628, 8.434, 10.784], [5.399, 0.698, 6.522], [4.707, 1.257, 11.225], [1.694, 4.977, 12.339], [5.14, 4.557, 15.591], [10.284, 6.444, 16.644], [0.595, 6.163, 12.36], [9.09, 4.303, 11.432], [5.242, 8.067, 8.579], [7.752, 3.974, 10.568], [10.24, 3.253, 11.124], [3.756, 8.474, 9.15], [8.5, 3.417, 5.037], [6.584, 8.789, 7.957], [3.294, 1.333, 13.544], [10.564, 6.208, 13.917], [1.533, 9.385, 6.976], [3.312, 3.668, 7.27], [7.314, 9.8, 9.006], [7.176, 2.674, 14.34], [0.505, 9.265, 9.369], [5.182, 1.82, 7.712], [10.01, 9.819, 15.698], [8.764, 4.129, 13.003], [5.165, 5.722, 14.53], [1.046, 8.33, 8.155], [1.636, 10.091, 11.492], [8.866, 8.879, 21.388], [5.368, -0.186, 22.916], [7.015, 8.117, 16.806], [3.078, 1.996, 15.518], [1.754, 8.691, 19.268], [5.433, 4.236, 17.512], [8.832, 8.6, 19.228], [5.552, 8.486, 19.122], [2.128, -0.425, 17.742], [10.613, 4.747, 21.107], [1.861, 3.628, 21.392], [3.616, -0.509, 21.104], [3.614, 4.738, 21.098], [10.725, 9.369, 17.127], [10.616, -0.504, 21.096], [7.29, 2.924, 17.143], [8.874, 4.709, 17.435], [7.115, 6.214, 22.489], [1.863, -0.187, 22.917], [9.541, 8.373, 15.073], [5.277, 9.523, 17.352], [1.861, 2.255, 22.867], [4.443, 5.65, 18.411], [10.504, 3.592, 17.181], [5.36, 2.256, 22.87], [10.736, 2.186, 18.666], [3.613, 2.212, 20.91], [3.519, 8.437, 17.384], [7.504, 1.845, 18.897], [8.862, 5.066, 22.923], [4.014, 0.394, 18.116], [1.847, 3.442, 19.302], [6.966, 5.514, 17.897], [1.757, 0.847, 19.266], [10.614, 7.469, 20.91], [7.114, 7.468, 20.906], [7.327, 7.336, 18.753], [10.615, 6.217, 22.495], [5.365, 5.065, 22.912], [9.112, 6.161, 18.858], [10.616, 2.22, 20.909], [6.641, 0.46, 17.712], [3.616, 6.211, 22.485], [3.615, 7.464, 20.902], [10.616, 0.963, 22.49], [7.116, -0.505, 21.099], [7.116, 0.961, 22.494], [3.389, 2.157, 18.873], [3.56, 3.248, 17.19], [8.866, -0.187, 22.916], [1.865, 8.878, 21.388], [3.615, 0.961, 22.495], [10.556, 7.535, 18.61], [5.375, 2.986, 19.197], [8.864, 7.508, 22.862], [3.327, 7.129, 18.86], [5.364, 7.506, 22.86], [8.867, 2.255, 22.864], [5.364, 3.623, 21.392], [7.116, 4.742, 21.1], [8.865, 3.63, 21.394], [0.704, 10.196, 14.593], [2.995, 8.999, 13.335], [8.85, 3.451, 19.233], [1.867, 7.507, 22.861], [5.366, 8.877, 21.388], [1.616, 1.46, 16.908], [6.945, 1.331, 15.775], [1.867, 5.066, 22.918], [9.196, 0.953, 18.656], [7.11, 2.216, 20.913], [1.625, 6.232, 18.571], [4.514, -0.059, 14.104], [8.354, 0.28, 9.952], [3.022, 10.178, 15.653], [6.803, 6.924, 12.219], [5.001, 1.574, 15.673], [5.434, 0.645, 9.697], [1.772, 4.537, 17.732], [5.489, 4.569, 11.878], [8.769, 9.478, 13.13], [2.333, 3.682, 14.564], [10.535, 3.795, 14.775], [8.799, 0.348, 15.573]]}, "run_times": ["melt and quench of 2 cells with the learned potential PET-MAD, 64 runs (156 atoms): 2,222 to 4,991 s each on 4 vCPUs (AMD EPYC, Intel Xeon).", "r²SCAN relaxation, 127 runs (156 atoms): 95 to 758 s each on 16 vCPUs (AMD EPYC, Intel Xeon).", "HSE06 single point, 4 runs (156 atoms): 324 to 595 s each on 16 vCPUs (AMD EPYC, Intel Xeon)."]}